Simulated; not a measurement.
{"formula": "Co6AlGe", "space_group": "P4/mmm", "property": "Bader charges", "method": {"name": "r²SCAN, with Bader's analysis of the density", "program": "our DFT code", "known_error": "In our tests on over 100 crystals, our DFT code's and VASP's mean charges of an element differed by 0.01 e in the median, and by about 0.3 e at most, in perchlorates, where our DFT code's match a calculation with all the electrons."}, "notes": ["Sites are numbered by element in the order of the structure's list, and are given only where an element's atoms differ by 0.05 e or more.", "A Bader charge is not an oxidation state: in a salt it's usually smaller, and in an alloy it also counts how the atoms share the space.", "Our own script averages the atoms' charges, and gives any maximum of the density on a bond between two like atoms of a non-metal or metalloid to those atoms.", "Electrons between the atoms, as in an electride, count as an atom's unless the density has a maximum there.", "The remaining notes are on the crystal's structure and ground state.", "r²SCAN puts the magnetic metals Cr, Fe and Co too low in energy beside many of their compounds, so one that has been made can seem unstable, most of all where that element is among its competing phases.", "r²SCAN can give a metal moments that are too large, or that the real one lacks, and can choose the wrong order."], "structure": {"cell": {"a": 3.998, "c": 5.657}, "sites": [["Co", "1a", 0, 0, 0], ["Co", "1d", 0.5, 0.5, 0.5], ["Co", "4i", 0, 0.5, 0.247], ["Al", "1b", 0, 0, 0.5], ["Ge", "1c", 0.5, 0.5, 0]], "relaxed_in": "r²SCAN", "starting_structure": "a calculated one from the Open Quantum Materials Database"}, "values": {"mean_charges_e": {"Co": -0.32, "Al": 1.93, "Ge": -0.01}, "charges_of_unlike_sites_e": {"Co1": 0.1, "Co2": 0.0, "Co3": -0.5}, "mean_basin_volumes_Å3": {"Co": 12.0, "Al": 5.4, "Ge": 12.8}}, "ground_state": {"method": "r²SCAN", "program": "our DFT code", "energy_above_hull_meV_per_atom": 27, "magnetic_order": "ferromagnetic"}, "run_times": {"this_property": ["Our DFT code, r²SCAN single point with Bader charges (8 atoms, 972 k-points, spin-polarised): 90 s on 4 vCPUs (AMD EPYC)."]}}